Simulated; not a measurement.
{"formula": "Na2SrNpCl8", "space_group": "P2/m", "property": "refractive index and optical absorption", "method": {"name": "r²SCAN+rVV10 by independent particles, moved to HSE06's gap, without excitons, local fields, phonons or spin–orbit coupling", "program": "dft", "known_error": "We have no test on magnets, and in our tests on 54 other crystals with direct gaps over 1.2 eV, it missed the refractive index measured below the gap by 3% on average."}, "notes": ["In a magnet one shift for all transitions is crude, and those within an ion's own shell, which colour many such crystals, are missing. With Np, spin–orbit coupling could lower the edge by anything from almost nothing to about 1.2 eV, and no value from this spectrum is corrected for that. If p, d or f levels of Np form a band edge, spin–orbit coupling mixes them, which can brighten a weak or forbidden transition, though not one that parity forbids, and can shrink the spread between polarisations. r²SCAN+rVV10 misplaces the f levels of Np, so the transitions from or to them are unreliable.", "Spin–orbit coupling, which is left out, splits a partly filled f shell, and may change the gap and this spectrum markedly.", "The onsets share the error of HSE06's gap. We have no test on such magnets, and in our tests on four magnetic dioxides of actinides HSE06 missed the measured gap by 0.3 eV on average.", "Coordinates of k are in the reciprocal axes of the conventional cell.", "The remaining notes are on the crystal's structure and ground state.", "A partly filled 5f shell has several states in r²SCAN, and a calculation can end in one that is up to 0.1 eV per atom above the lowest, with another gap and another ranking of the magnetic orders.", "The ground state's moments on neptunium are the spins alone, without the orbital moments that spin–orbit coupling brings. The real moments on neptunium, and their order, may be quite different, or they may vanish.", "r²SCAN puts the filled 5f levels of neptunium too high and the empty ones too low, so the real gap may be much wider than r²SCAN's, as it was by 1.5 to 2 eV in our tests of three dioxides.", "With spin–orbit coupling a gap in r²SCAN+rVV10 is usually too narrow, so it needn't be nearer the real one than the gap without.", "r²SCAN+rVV10 can choose the wrong magnetic order, or give one to a crystal that really has none."], "caution": "The crystal's structure or ground state is in some doubt; see the notes after the results.", "values": {"refractive_index_at_long_wavelengths": 1.7, "electronic_permittivity": 2.9, "refractive_index_at_589_nm": 1.74, "refractive_index_at_589_nm_by_polarisation": {"at 38° from a": 1.71, "along b": 1.74, "at 39° from c": 1.75}, "birefringence_at_long_wavelengths": 0.038, "birefringence_at_589_nm": 0.04, "abbe_number": 25, "onset_of_direct_absorption_at_1_per_μm_eV": 3.08, "onset_above_band_gap_eV": 0.11, "onset_of_direct_absorption_at_10_per_μm_eV": 4.2, "direct_absorption_at_589_nm_per_μm": 0, "efficiency_of_an_ideal_solar_cell_0.5_μm_thick_by_direct_absorption_percent": 2.9}, "structure": {"cell": {"a": 6.24, "b": 8.529, "c": 6.443, "beta": 91.35}, "sites": [["Na", "2i", 0, 0.2394, 0], ["Sr", "1g", 0.5, 0, 0.5], ["Np", "1h", 0.5, 0.5, 0.5], ["Cl", "2m", 0.2319, 0, 0.1535], ["Cl", "2n", 0.2483, 0.5, 0.1726], ["Cl", "4o", 0.2649, 0.2762, 0.6558]], "relaxed_in": "r²SCAN+rVV10", "starting_structure": "a calculated one from the Alexandria database"}, "ground_state": {"method": "r²SCAN+rVV10", "program": "dft", "energy_above_hull_meV_per_atom": 57, "magnetic_order": "ferromagnetic", "kind_of_order_is_decided_in_this_method": false}, "notes_on_the_results": {"notes": ["Every transition is moved up by 1.20 eV, which makes the least direct gap 2.97 eV, as in HSE06. That is also its band gap.", "The transition across r²SCAN+rVV10's least direct gap, at a point near k = (0.14, 0.5, −0.18), is forbidden or nearly so: its Kane energy 2|p|²/m is under 0.01 eV. No transition at that point up to 3.0 eV higher has a mean Kane energy of 1 eV.", "Some polarisation reaches 1 per μm at 3.05 eV, and at 4.05 eV all of them do, a spread of 1.00 eV. The first polarisation lies at 31° from a and the last at 16° from a, 47° apart. In between, the strongest absorption falls back to 0.49 per μm, at 3.99 eV.", "Up to 10 eV, the mean ε₂, smoothed by 0.1 eV, has 6 peaks, of which the lowest in energy and the most prominent are 0.67 at 4.2 eV, 2.7 at 6.3 eV, 2.7 at 8.3 eV and 2.7 at 8.9 eV.", "Sunlight (AM1.5G) offers 2.0 mA/cm² above the band gap of 2.97 eV, of which a film 500 nm thick on a mirror, with no reflection at its front, absorbs 1.2. With only the radiative loss of a perfect absorber with that gap, a film's efficiency would be 2.9%.", "The remaining notes are on the crystal's structure and ground state.", "The magnetic order is undecided, since the lowest states are too close to rank with confidence."]}, "run_times": {"this_property": ["HSE06 single point with band energies, 2 runs (12 atoms, 24 k-points, bands at 7 k-points, spin-polarised): 4.7 to 7.0 min each on 16 vCPUs (Intel Xeon).", "PBEsol+U single point, 2 runs (12 atoms, 8 k-points, spin-polarised): 16 to 96 s each on 4 vCPUs (Intel Xeon).", "PBEsol+U search for the lowest filling of the orbitals (12 atoms, 8 k-points, spin-polarised, light settings): 3.2 min on 4 vCPUs (Intel Xeon).", "r²SCAN+rVV10 single point with independent-particle optics, 2 runs (12 atoms, 120 k-points, spin-polarised): 80 s (1 k-point for the optics, 40 empty bands) and 6.3 min (78 empty bands, k·p interpolation between the k-points) on 16 vCPUs (Intel Xeon).", "Together these used 5.5 vCPU-hours."]}}